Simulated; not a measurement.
{"formula": "CaAg8Zn2", "space_group": "C2/m", "property": "optical response and colour of a metal", "method": {"name": "r²SCAN", "program": "dft", "known_error": "In our tests on 21 metals, its reflectance near 633 nm missed the measured one by 4 percentage points in the median, but by 19 to 28 in copper, TiN and AuAl₂, and in an earlier test by 38 in VN."}, "notes": ["The spectrum is that of independent particles, without local fields or spin–orbit coupling. The free electrons' damping isn't calculated, but taken as 0.1 eV. The transitions between bands are smeared by 0.1 eV, and their lifetimes, which would smooth peaks and dips, are left out.", "A reflectance is a flat surface's at normal incidence, and the colour is that of its mirror reflection in daylight. They and ε are means over polarisations. The film is free-standing and has that mean ε, and the sunlight is AM1.5G. The sphere is far smaller than the wavelength, and a value for a range is a mean over photon energy.", "r²SCAN puts the filled d bands of Ag too high, so any transitions from them begin too low, in a true metal by some tenths of an eV.", "The lowest plasmon is taken as the first energy at which ε₁ rises through zero with an ε₂ under 2, or under 5 if that zero is sharp."], "values": {"unscreened_plasma_energy_of_free_electrons_eV": 5.85, "least_unscreened_plasma_energy_over_polarisations_eV": 5.2, "polarisation_of_plasmon_and_onset": "in the direction in which the crystal conducts best", "lowest_plasmon_eV": null, "interband_onset_eV": null, "reflectance_percent": {"450 nm": 76, "550 nm": 77, "633 nm": 76, "650 nm": 76}, "permittivity_at_633_nm": {"ε1": -18, "ε2": 15}, "interband_ε2": {"0.5 eV": 99, "0.75 eV": 69, "1 eV": 42, "1.25 eV": 28, "1.5 eV": 22, "2 eV": 14, "3 eV": 4.1, "5 eV": 3.4}, "plasmonic_quality_−ε1/ε2_at_633_nm": 1.2, "colour_CIELAB": {"L*": 90, "a*": -1, "b*": 1, "C*": 1}, "sunlight_absorbed_by_an_opaque_piece_percent": 22, "daylight_through_a_10_nm_film_percent": 28, "width_of_hyperbolic_range_eV": 0.0, "absorption_of_a_small_sphere_in_water_um2_per_um3": {"400 to 700 nm": 19, "700 to 1350 nm": 3.0}, "mean_interband_ε2_from_800_to_2500_nm": 48}, "structure": {"cell": {"a": 14.528, "b": 4.213, "c": 6.746, "beta": 109.6}, "sites": [["Ca", "2a", 0, 0, 0], ["Ag", "4i", 0.1013, 0, 0.4747], ["Ag", "4i", 0.1867, 0, 0.9212], ["Ag", "4i", 0.3499, 0, 0.7742], ["Ag", "4i", 0.4505, 0, 0.28], ["Zn", "4i", 0.2741, 0, 0.3476]], "relaxed_in": "r²SCAN", "starting_structure": "a calculated one from the Alexandria database"}, "ground_state": {"method": "r²SCAN", "program": "dft", "energy_above_hull_meV_per_atom": 59, "magnetic_order": "none"}, "notes_on_the_results": {"notes": ["The free electrons' plasma energy is 5.85 eV (6.4 along b, 5.9 at 34° from c and 5.2 at 53° from a). The plasmon is given for light polarised in the direction in which the crystal conducts best. That polarisation's ε₁ first rises through zero at 5.30 eV, but with an ε₂ of 3.2 that is too damped to count as a plasmon. With such a loss a zero counts only if its width is under a fifth of its energy, and this one's width is more than that energy. That polarisation has no plasmon up to 23 eV.", "For light polarised in the direction in which the crystal conducts best, the ε₂ of the transitions between bands is already over 1 at 0.3 eV, the lowest energy that is looked at, so no onset is given.", "At 633 nm, depending on the polarisation, the reflectance runs from 74 to 78%, a contrast of 5 points by the unrounded values.", "Between 0.5 and 5 eV, a small sphere of it in water absorbs with its most prominent peak at 3.73 eV, where its cross-section for each volume is 137 μm² per μm³ and ε is −3.4 + 2.4i for the polarisation that absorbs most. The sphere's plasmon needs ε₁ near −3.5 and a small ε₂.", "From 5.30 eV to 5.63 eV, ε₁ is negative for one polarisation and positive for another, and that is the widest of several such stretches. But to count as hyperbolic it has to be larger in size than ε₂ in both, and no such range is 0.05 eV wide. Within that stretch it comes nearest at 5.48 eV, where ε is −0.82 + 3.5i nearly perpendicular to the bc plane and 0.06 + 3.4i along b."]}, "run_times": {"this_property": ["r²SCAN single point with independent-particle optics (11 atoms, 360 k-points, 180-point k-mesh for the optics, 158 bands, k·p interpolation between the k-points): 72 s on 16 vCPUs (Intel Xeon)."]}}